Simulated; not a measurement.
{"formula": "Zn2MnO3", "space_group": "Cc", "property": "refractive index and optical absorption", "method": {"name": "r²SCAN+U by independent particles, moved to HSE06's gap, without excitons, local fields, phonons or spin–orbit coupling", "program": "dft", "known_error": "We have no test on magnets, and in our tests on 54 other crystals with direct gaps over 1.2 eV, it missed the refractive index measured below the gap by 3% on average."}, "notes": ["The onsets share the error of HSE06's gap. In our tests on eight chalcogenides of divalent manganese, HSE06 missed the measured gap by 0.3 eV on average, and was about 1 eV too narrow in the one oxide.", "The remaining notes are on the crystal's structure and ground state.", "In our tests on oxides of divalent Mn or Ni, the gap in r²SCAN with a U was mostly too narrow, by up to 1.8 eV.", "r²SCAN+U can choose the wrong magnetic order, or give one to a crystal that really has none."], "caution": "Some of these results are doubtful; see the notes after them.", "structure": {"cell": {"a": 5.656, "b": 9.817, "c": 5.626, "beta": 109.21}, "sites": [["Zn", "4a", 0.0001, 0.0839, -0.0004], ["Zn", "4a", 0, 0.247, 0.5], ["Mn", "4a", 0.0005, 0.4172, 0.9979], ["O", "4a", 0.115, 0.0819, 0.371], ["O", "4a", 0.13, 0.2447, 0.8721], ["O", "4a", 0.1317, 0.4099, 0.3817]], "relaxed_in": "r²SCAN+U (U = 1.7 eV on Mn)", "starting_structure": "a calculated one from the Alexandria database"}, "values": {"refractive_index_at_long_wavelengths": 2.0, "electronic_permittivity": 3.99, "refractive_index_at_589_nm": 2.2, "refractive_index_at_589_nm_by_polarisation": {"nearly perpendicular to the bc plane": 2.15, "along b": 2.19, "at 5° from c": 2.26}, "birefringence_at_long_wavelengths": 0.004, "birefringence_at_589_nm": 0.107, "abbe_number": null, "onset_of_direct_absorption_at_1_per_μm_eV": 1.91, "onset_above_band_gap_eV": 0.05, "onset_of_direct_absorption_at_10_per_μm_eV": 3.85, "direct_absorption_at_589_nm_per_μm": 3.9, "efficiency_of_an_ideal_solar_cell_0.5_μm_thick_by_direct_absorption_percent": 23.9}, "ground_state": {"method": "r²SCAN+U", "program": "dft", "energy_above_hull_meV_per_atom": 19, "magnetic_order": "antiferromagnetic"}, "notes_on_the_results": {"notes": ["Every transition is moved up by 1.02 eV, which makes the least direct gap 1.86 eV, as in HSE06. That is also its band gap.", "The transition across r²SCAN+U's least direct gap, at Γ, is weak: its Kane energy 2|p|²/m is 0.67 eV, as a mean over polarisations. No transition at that point up to 3.0 eV higher has a mean Kane energy of 1 eV.", "Some polarisation reaches 1 per μm at 1.87 eV, and at 2.06 eV all of them do, a spread of 0.19 eV. The first polarisation lies perpendicular to the bc plane and the last along c, 90° apart.", "Up to 9 eV, the mean ε₂, smoothed by 0.1 eV, has peaks of 2.3 at 6.5 eV and 3.5 at 8.3 eV.", "Light of 589 nm lies above the direct gap, so the index there is the real part of a complex one, which we haven't tested and which can change fast with the wavelength. The mean index doesn't rise from 656 nm to 486, where it is 2.20 and 2.06, so it has no Abbe number.", "Sunlight (AM1.5G) offers 17.9 mA/cm² above the band gap of 1.86 eV, of which a film 500 nm thick on a mirror, with no reflection at its front, absorbs 16.6. With only the radiative loss of a perfect absorber with that gap, a film's efficiency would be 23.9%. That is as uncertain as the absorption near the edge.", "The shift exceeds the gap that it corrects, so the strength of the absorption near the edge is uncertain. Where that absorption is strong, the index is uncertain too, even at long wavelengths. In a magnet one shift for all transitions is crude, and those within an ion's own shell, which colour many such crystals, are missing."]}, "run_times": {"this_property": ["HSE06 single point with band energies (12 atoms, 60 k-points, bands at 4 k-points, spin-polarised): 67 s on 16 vCPUs (AMD EPYC).", "r²SCAN+U single point with independent-particle optics, 2 runs (12 atoms, 294 k-points, spin-polarised): 59 s (1 k-point for the optics, 26 empty bands) and 13 min (44 empty bands, k·p interpolation between the k-points) on 16 vCPUs (AMD EPYC).", "Together these used 4.0 vCPU-hours."]}}